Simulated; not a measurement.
{"title": "the first reaction of H• near the Ge–Si back bond of (*Ge)(*Si)(*SiF)GeF, on Si₀.₅Ge₀.₅(100)-(2×1), with one F on each dimer atom, at site 5", "sort": "an etchant's first reaction at a bond", "process": "chemical etching, by neutral molecules or atoms in a vacuum, with no ions, light or solvent", "equation": "the surface + H(g) → H (on its neighbour Si43), with the surface's Si35–Si43 parted", "notation": "A star marks an atom that is bound to the rest of the solid, a dot a dangling bond, and (g) one molecule or atom in the gas.", "surface": "Si₀.₅Ge₀.₅(100)-(2×1), with one F on each dimer atom. It was made from the H-ended face, with F in place of each H.", "molecules": ["H, hydrogen atom"], "method": {"slab": "The slab was cut from the bulk crystal, with 7 atomic layers and an H-capped back. The lowest 2 layers and their H are held. For this record DFT relaxed all but the 32 held atoms of the slab's 80 (Ge₂₈Si₂₈H₁₆F₈), in a periodic cell of 11.07 by 11.07 Å at 90° (1.22 nm²) that is 25 Å high. The cell's sides and the held atoms' places were set beforehand, with our DFT code, another plane-wave PAW code.", "dft": "Plane-wave PAW DFT in VASP 6.6.1, with a cutoff of 500 eV, a 2×2 mesh of k-points shifted from Γ by 0.5 and 0.5 of a step, Gaussian smearing of 0.01 eV and a dipole correction. Each gas is one molecule in a box, at the same cutoff. The PAW datasets are VASP's F_GW_new, Ge_GW, Ge_d, H_GW and Si, whose projectors are applied in real space on slabs. Of an element's two, the one with the d shell as valence is for its atoms in the bonds that the search named, those that leave, those bound to N, O or F before the step, and a gas's. Structures were converged on r²SCAN+rVV10's own forces, to 0.03 eV/Å unless a doubt says otherwise, by our optimiser, in which a learned potential only chooses the next point. Each energy is then a single point from a fresh start, with its total moment held at a whole number. Where a closed shell on a slab had orbitals that polarise easily, or a narrow gap, a start with opposed moments was tried too, and a triplet if that won, if the gap was narrow or, in r²SCAN+rVV10, if one atom had filled and empty levels close together. A molecule with a small gap was tried at other total moments. Other methods began from r²SCAN+rVV10's moments, and on a slab kept an open shell's total. The lowest state is given, and that search can miss a lower one. The values in HSE06-D3(BJ), rev-vdW-DF2 and RPBE are such single points on r²SCAN+rVV10's structures, and not those methods' own minima or saddles. RPBE has no dispersion term, so can put a state that dispersion binds, as it does a large adsorbed molecule, far too high. Short launches in RPBE start each run, seed its spins, and print the charges of r²SCAN+rVV10's orbitals, which they then hold still. Their energies and forces, of which VASP can warn, aren't used. HSE06's exact exchange is on VASP's coarser grid (PRECFOCK = Fast), which by an estimate puts about 1% of such cases off by 0.02 to 0.05 eV, or over 10% of a small value.", "search": "Paths were searched with the potential PET-MAD (PET-MAD-S 1.6, learned from r²SCAN without spin), with D3(BJ) added. From 2 choices of reacting atoms it relaxed 80 poses with the bonds half made, tried to climb from 4 of them to saddles, and drove the bonds from 10 other starts, and found 5 paths, repeats included. The choices were of these sorts: at the reacting atom; at its neighbour. One of the lowest paths was then tried in DFT. A lower path, or another reaction altogether, may exist. Any barrier between the gas and the path's start wasn't searched for in DFT. Beside those counts, a second search from 24 new starts, with another learned potential, offered DFT no further path. Paths that begin after some other reaction were refused.", "clusters": "A value “on a cluster” is the slab's in HSE06-D3(BJ), plus the named method's less HSE06-D3(BJ)'s on H19Ge3Si7, which is cut from each structure around the reacting atoms, with H on its 18 cut bonds. A gas is its own cluster. Those runs are PySCF's, all-electron and scalar-relativistic (X2C), with density fitting and no counterpoise correction. The functionals are in x2c-TZVPPall with added diffuse functions, and the VV10 and rVV10 terms are evaluated on densities that were converged without them. Whatever the cluster leaves out, such as most of a molecule's binding by dispersion, stays the hybrid's. As a test of the cut, the change from r²SCAN+rVV10 to HSE06-D3(BJ) in the reaction energy differs by 0.00 eV between cluster and slab, or 0% of that value. In six steps of deposition, ωB97M-V's values on a cluster lay a mean 0.07 eV (6%) from its values on the whole slab in our DFT code, mostly binding more, and 0.19 eV (25%) for one adsorption.", "zero_point_terms": "They are harmonic, from the vibrations of 6 atoms at and around the reacting bonds, with all the others held. DFT's are from central differences of 0.03 Å, which soften the turning of an X–H, so that a free H₂'s or HF's reads up to about 200i cm⁻¹. "}, "known_errors": ["For five abstractions of H from silanes and germane by H or Br atoms in the gas, whose measured activation energies are 0.03 to 0.22 eV, r²SCAN+rVV10 and HSE06-D3(BJ) gave no barrier, and CCSD(T) on r²SCAN+rVV10's paths was 67% too low, so all missed our mark. The highest step of one atom's removal didn't predict the measured activation energies of eight whole etches of Si and SiO₂, and missed our mark. Three of those, all by halogens or their atoms, had a stage for which no path to a stable product was found, and the other five were off by 0.8 eV on average (about 80%). These checks, and any counts of repeated searches, are from calculations in our DFT code, another code. The quickest 26 of 28 steps that were searched afresh in both codes had the same sort of outcome, though in one a search found only a part of the path. Their r²SCAN+rVV10 barriers and other energies differed by a mean 0.018 eV (under 2%), and by at most 0.05 eV but for two reaction energies (0.13 and 0.28 eV), whose searches probably found different products. The other 2 weren't compared.", "In a random 44 steps with a whole barrier, a harder search from another seed moved that by a mean 0.04 eV (3%), and lowered no highest saddle by over 0.05 eV, but in two it found only a barrier 0.3 or 0.5 eV (5 or 48%) higher. Of eight with a partial or stray path, it lowered one by 1.05 eV (75% of those barriers' mean). Of 11 with no barrier, it gave a saddle in one. ", "Energies are electronic ones, extrapolated to no smearing, with no zero-point, thermal or entropy terms and no spin–orbit coupling. They hold for this slab and coverage, and the slab's size wasn't varied for this case.", "Only this bond was searched, so the etchant may react more easily at another. "], "doubts": ["Semilocal DFT spreads an unpaired electron too widely, which usually lowers a radical's barriers, and can remove them.", "The alloy is one random arrangement, with each layer half Ge and every dimer Si–Ge, whereas Ge gathers at a real face.", "Some of these results are doubtful; see the notes after them."], "reacting_bonds": {"mechanism_searched": "A search for the cleavage of just this bond found no path from the whole etchant and surface. So this one asked only for the radical's binding to either of its atoms, and the equation tells what followed. A further try then did find a path for that cleavage, which has a record of its own.", "how_the_search_began": "at its neighbour", "bonds_to_form": ["Si43–H81"]}, "outcome": "No barrier was found along this path. DFT followed it downhill to the reacted state. It starts 0.04 eV below the reactants apart, with the gas's nearest atom 2.7 Å from one of the surface's.", "values": [{"quantity": "barrier from the path's start to its end", "definition": "No saddle was found, in r²SCAN+rVV10. The other methods didn't test that.", "eV": {"r²SCAN+rVV10": 0.0}}, {"quantity": "reaction energy", "definition": "The energy of the path's end less that of the reactants apart. It's negative where the step releases energy. The product is the minimum in which this path ends, and may not be the lowest.", "eV": {"r²SCAN+rVV10": -1.06, "HSE06-D3(BJ)": -0.97, "rev-vdW-DF2": -1.15, "RPBE": -0.89, "ωB97M-V on a cluster": -0.99}, "agreement": "The slab's 3 methods with dispersion agree on the sign, and span 0.18 eV, or 17% of r²SCAN+rVV10's value. RPBE, without dispersion, has the same sign as r²SCAN+rVV10.", "zero_point_term_to_add_eV": {"r²SCAN+rVV10": 0.18}}], "states": {"about": "All of these are r²SCAN+rVV10's, unless a key names another method. An atom's number is its place in the cell, and a bonded neighbour is any atom within about 1.3 times the sum of the covalent radii, which at a saddle can be a mere contact. Energies count from the surface before the step, with any arriving gas far away. Stiff vibrations are the harmonic ones above 1300 cm⁻¹, of the atoms around the reacting bonds alone. An atom's moment is that within its Voronoi cell. A slab's gap and edges are those of the whole thin slab at its k-points, surface states and underside included, so they aren't the material's own. Those points omit Γ, so they can overstate even the slab's gap, and serve only to compare states. The dipole is the whole cell's, and is positive where its positive end is on top. Bader's charges are left out where their basins were doubtful, and on a slab with covalent bonds between like atoms, where their signs can mislead. Hirshfeld's are on another scale, and are usually several times smaller. ", "in_order": [{"state": "the surface before the step", "is": "a minimum", "bonded_neighbours_Å": {"Si43": "Si51 2.34, Si35 2.37, Si34 2.37, Ge54 2.40"}, "hirshfeld_charges_e": {"Si43": -0.01}, "gap_eV": {"r²SCAN+rVV10": 1.41, "HSE06-D3(BJ)": 1.82}, "band_edges_from_the_vacuum_eV": {"r²SCAN+rVV10": {"highest_filled": -7.05, "lowest_empty": -5.64}, "HSE06-D3(BJ)": {"highest_filled": -7.38, "lowest_empty": -5.55}}, "dipole_e_Å": -1.4}, {"state": "the arriving gas", "is": "an atom of H", "bonded_neighbours_Å": {"H81": "none"}, "hirshfeld_charges_e": {"H81": 0.0}, "moments_muB": {"molecule": 1.0, "H81": 1.0}}, {"state": "the path's start", "is": "no minimum, but the point from which DFT's free relaxation began, as the potential's search placed it", "energy_eV": -0.04, "lengths_Å": {"Si43–H81": 4.53}}, {"state": "the path's end", "is": "a minimum", "energy_eV": -1.06, "lengths_Å": {"Si43–H81": 1.51}, "stiff_vibrations_per_cm": [2077], "bonded_neighbours_Å": {"Si43": "H81 1.51, Si51 2.36, Si34 2.40, Ge54 2.41", "H81": "Si43 1.51"}, "hirshfeld_charges_e": {"Si43": 0.04, "H81": -0.05}, "moments_muB": {"cell": 1.0, "Si35": 0.54}, "gap_eV": {"r²SCAN+rVV10": 0.76, "HSE06-D3(BJ)": 1.07}, "dipole_e_Å": -1.45, "other_bonds_since_the_reactants": "Si35–Si43 parted"}]}, "structures": {"about": "Positions in Å of the reacting groups and the atoms that hold them, with the vacuum along +z. The minima and saddles are r²SCAN+rVV10's. The slab is periodic in its plane, so two bonded atoms may be printed a cell apart.", "the path's start": "Si34 5.54 8.31 12.63; Si35 2.77 11.06 12.40; Si43 4.11 9.76 13.86; Si51 5.00 11.50 15.15; Ge54 2.25 8.89 15.10; H81 4.92 8.87 18.22", "the path's end": "Si34 5.55 8.31 12.66; Si35 2.70 11.10 12.37; Si43 4.51 9.35 14.55; Si51 5.05 11.54 15.24; Ge54 2.23 8.88 15.14; H81 5.18 8.57 15.66"}, "notes_on_the_results": {"doubts": ["By the path's end, Si35–Si43 parted too. The search didn't ask for that, and the energies include it."]}, "run_times": ["search for the step's paths with the learned potential PET-MAD and D3(BJ), 2 runs (81 atoms): 2,448 to 4,087 s each on 16 vCPUs (AMD EPYC).", "starts for a second search with the learned potential PET-MAD and D3(BJ), 2 runs (81 atoms): 147 to 249 s each on 8 vCPUs (AMD EPYC).", "searches for saddles and their ends with a learned potential, and not DFT, 2 runs (81 atoms): 39 to 78 s each on one shared H100.", "search for the lowest product with the learned potential PET-MAD and D3(BJ) (81 atoms): 160 s on 16 vCPUs (AMD EPYC).", "single points of a molecule or a capped cluster in HSE06-D3(BJ), ωB97M-V, r²SCAN+rVV10, in a triple-zeta basis, in PySCF, 4 runs (25 to 29 atoms): 233 to 741 s each on 16 vCPUs (AMD EPYC, Intel Xeon).", "single points of a molecule or a capped cluster in HSE06-D3(BJ), ωB97M-V, r²SCAN+rVV10, in a triple-zeta basis, in PySCF (1 atoms): 7 s on 8 vCPUs (Intel Xeon).", "search for open lines to the bond with the learned potential PET-MAD and D3(BJ) (81 atoms): 244 s on 16 vCPUs (Intel Xeon).", "first guesses at the step's saddles with the learned potential PET-MAD and D3(BJ) (81 atoms): 114 s on 16 vCPUs (Intel Xeon).", "relaxations with a learned potential, and not DFT (81 atoms): 16 s on one shared H100.", "checks of the proposed structures with the learned potential PET-MAD and D3(BJ) (81 atoms): 19 s on 8 vCPUs (Intel Xeon).", "search for an intact product with the learned potential PET-MAD and D3(BJ) (81 atoms): 245 s on 16 vCPUs (Intel Xeon)."]}